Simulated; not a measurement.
{"formula": "RbAuC2", "space_group": "P4/mmm", "property": "band gap under pressure", "method": {"name": "r²SCAN, from cells of slightly less and more volume with the shape and atoms relaxed, at 0 K", "program": "dft", "known_error": "In our tests of r²SCAN on nine mostly stiff crystals without moments, the gap's dE/d ln V was on average 1.0 eV from the measured one and its dE/dP 7 meV per GPa, though a soft crystal's error per GPa can be many times that."}, "notes": ["The slopes leave out spin–orbit coupling, which can change them.", "The remaining notes are on the crystal's structure and ground state.", "In an intermetallic compound, boride, carbide or silicide of a transition metal, the gap in r²SCAN can be too wide as well as too narrow.", "With spin–orbit coupling a gap in r²SCAN is usually too narrow, so it needn't be nearer the real one than the gap without."], "structure": {"cell": {"a": 4.493, "c": 5.191}, "sites": [["Rb", "1a", 0, 0, 0], ["Au", "1d", 0.5, 0.5, 0.5], ["C", "2h", 0.5, 0.5, 0.1194]], "relaxed_in": "r²SCAN", "starting_structure": "a calculated one from the Materials Project"}, "values": {"gap_slope_with_pressure_meV_per_GPa": -85.5, "gap_slope_with_log_volume_eV": 1.69, "least_direct_gap_slope_with_log_volume_eV": 1.75, "hydrostatic_bulk_modulus_GPa": 19.8}, "ground_state": {"method": "r²SCAN", "program": "dft", "energy_above_hull_meV_per_atom": 309, "band_gap_eV": 2.23, "band_gap_with_spin_orbit_eV": 1.85, "magnetic_order": "none"}, "notes_on_the_results": {"notes": ["With 2% less and more volume (steps of 0.02 in ln V), and the shape and atoms relaxed, the pressure changes by +0.42 and −0.37 GPa, which is a bulk modulus of 19.8 GPa. Each 1% of volume changes a by 0.47% and c by 0.05%.", "The r²SCAN gap changes by −35 meV when squeezed and by +33 meV when stretched, so dE/d ln V is 1.69 eV and dE/dP is −85.5 meV per GPa.", "The least direct gap changes by −36 meV when squeezed and by +34 meV when stretched, so its dE/d ln V is 1.75 eV and its dE/dP is −88.2 meV per GPa."]}, "run_times": {"this_property": ["r²SCAN relaxation in a fixed cell, 5 runs (4 atoms, 360 k-points): from 11 s (2 steps) to 17 s (4 steps) on 4 vCPUs (Intel Xeon), summing to 70 s.", "r²SCAN single point with band energies, 3 runs (4 atoms, 5×5×5 k-mesh, bands at 44 k-points): 9 s each on 4 vCPUs (Intel Xeon), summing to 27 s.", "Together these used 6.5 vCPU-minutes."]}}